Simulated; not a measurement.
{"formula": "Ca4PuSe5", "space_group": "I4/mmm", "property": "electric field gradients and quadrupole couplings", "method": {"name": "r²SCAN+rVV10", "program": "dft", "known_error": "In our tests on 74 crystals, none a known magnet or with a U, 83 quadrupole couplings lay typically 10% from the measured ones, but small ones can be far off, and in four salts with nearly degenerate d orbitals Fe's Mössbauer splittings were mostly 1.6 to 3 times too large."}, "notes": ["The gradients are for atoms at rest. Vzz is the tensor's principal value of largest size. A coupling is the size of eQVzz/h, for the isotope's tabulated quadrupole moment Q (Stone, IAEA, INDC(NDS)-0833, 2021). A site's number counts its element's sites in the structure's order.", "Spin–orbit coupling is left out, which can move the gradients at and beside Pu. In our tests it moved some heavy elements' by next to nothing, and Bi's in Bi₂Se₃ by over half.", "The gradients are those of the magnetic state, whose order, uneven filling of the orbitals or slight distortion can give a site a gradient or an asymmetry that the structure's symmetry forbids. Where it makes a site's atoms differ, the largest is given. An NQR line leaves out the hyperfine field of that order, which would split it.", "The remaining notes are on the crystal's structure and ground state.", "A partly filled 5f shell has several states in r²SCAN, and a calculation can end in one that is up to 0.1 eV per atom above the lowest, with another gap and another ranking of the magnetic orders. In our tests, r²SCAN's volumes for metals with moments on plutonium ran from 6% too small to 10% too large.", "The ground state's moments on plutonium are the spins alone, without the orbital moments that spin–orbit coupling brings. The real moments on plutonium, and their order, may be quite different, and in many such metals they vanish.", "DFT can miss strong correlation in the 5f bands of plutonium, so the real states at the Fermi level may be quite different.", "r²SCAN+rVV10 can give a metal moments that are too large, or that the real one lacks, and can choose the wrong order."], "caution": "Some of these results are doubtful; see the notes after them.", "structure": {"cell": {"a": 4.173, "c": 29.654}, "sites": [["Ca", "4e", 0, 0, 0.2005], ["Ca", "4e", 0, 0, 0.3994], ["Pu", "2a", 0, 0, 0], ["Se", "2b", 0, 0, 0.5], ["Se", "4e", 0, 0, 0.101], ["Se", "4e", 0, 0, 0.3]], "relaxed_in": "r²SCAN+rVV10", "starting_structure": "a calculated one from the Alexandria database"}, "values": {"sites": {"Ca1": {"Vzz_1e21_V_per_m2": 0.12, "asymmetry": 0.0, "Vzz_axis": "along c (towards a neighbouring Se)", "isotope": "43Ca", "quadrupole_coupling_size_MHz": 0.121, "highest_NQR_line_MHz": 0.026}, "Ca2": {"Vzz_1e21_V_per_m2": 0.2, "asymmetry": 0.0, "Vzz_axis": "along c (towards a neighbouring Se)", "isotope": "43Ca", "quadrupole_coupling_size_MHz": 0.196, "highest_NQR_line_MHz": 0.042}, "Pu": {"Vzz_1e21_V_per_m2": null}, "Se1": {"Vzz_1e21_V_per_m2": 4.14, "asymmetry": 0.0}, "Se2": {"Vzz_1e21_V_per_m2": -0.04}, "Se3": {"Vzz_1e21_V_per_m2": 0.23, "asymmetry": 0.0}}}, "ground_state": {"method": "r²SCAN+rVV10", "program": "dft", "energy_above_hull_meV_per_atom": 18, "magnetic_order": "antiferromagnetic", "kind_of_order_is_decided_in_this_method": false}, "notes_on_the_results": {"notes": ["In 10²¹ V/m², Vzz comes out as +25.7 (asymmetry 0.00) at Pu. That isn't given as a value, since the f shell may be partly filled, and this calculation can't be relied on for which of its orbitals are filled.", "At Se1, Se2 and Se3, a coarser mesh of k-points may change the gradient by up to a quarter, or by 0.04 × 10²¹ V/m² where it is small.", "At Se2 the asymmetry comes out as 0.00. Only Vzz is given as a value, and it shows only that the gradient is near zero, since in a metal so small a one may be mostly the k-mesh's noise.", "The remaining notes are on the crystal's structure and ground state.", "The magnetic order is undecided, since the lowest states are too close to rank with confidence.", "Spin–orbit coupling takes the ground state's density of states at the Fermi level from 0.16 to 0.58 per eV per atom. So large a change may come from a sharp peak, and is then unreliable."]}, "run_times": {"this_property": ["r²SCAN+rVV10 single point with electric field gradients, 2 runs (20 atoms, spin-polarised): 87 s (196 k-points) and 3.0 min (484 k-points) on 16 vCPUs (Intel Xeon)."]}}